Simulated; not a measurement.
{"formula": "Tl4As2O7", "space_group": "P-3m1", "property": "electric field gradients and quadrupole couplings", "method": {"name": "r²SCAN", "program": "dft", "known_error": "In our tests on 74 crystals, 83 quadrupole couplings of various elements lay typically 10% from the measured ones, and within 25% four times in five, though small ones can be far off."}, "notes": ["The gradients are for atoms at rest. Vzz is the tensor's principal value of largest size. A coupling is the size of eQVzz/h, for the isotope's tabulated quadrupole moment Q (Stone, IAEA, INDC(NDS)-0833, 2021). A site's number counts its element's sites in the structure's order.", "Spin–orbit coupling is left out, which can move the gradients at and beside Tl. In our tests it moved some heavy elements' by next to nothing, and Bi's in Bi₂Se₃ by over half.", "We haven't compared a gradient at Tl1 and Tl2 with measurement, so the known error doesn't cover it.", "The remaining notes are on the crystal's structure and ground state.", "The gap in r²SCAN is typically 20 to 30% too narrow, by our tests.", "With spin–orbit coupling a gap in r²SCAN is usually too narrow, so it needn't be nearer the real one than the gap without."], "values": {"sites": {"Tl1": {"Vzz_1e21_V_per_m2": -16.9, "asymmetry": 0.0}, "Tl2": {"Vzz_1e21_V_per_m2": 0.25, "asymmetry": 0.0}, "As": {"Vzz_1e21_V_per_m2": 17.2, "asymmetry": 0.0, "Vzz_axis": "along c (towards a neighbouring O)", "isotope": "75As", "quadrupole_coupling_size_MHz": 129, "highest_NQR_line_MHz": 64.7}, "O1": {"Vzz_1e21_V_per_m2": 17.5, "asymmetry": 0.0, "isotope": "17O", "quadrupole_coupling_size_MHz": 10.8, "highest_NQR_line_MHz": 3.25}, "O2": {"Vzz_1e21_V_per_m2": 13.0, "asymmetry": 0.2, "isotope": "17O", "quadrupole_coupling_size_MHz": 8.07, "highest_NQR_line_MHz": 2.4}}}, "structure": {"cell": {"a": 5.958, "c": 7.637}, "sites": [["Tl", "2d", "1/3", "2/3", 0.0697], ["Tl", "2d", "1/3", "2/3", 0.5799], ["As", "2c", 0, 0, 0.2319], ["O", "1a", 0, 0, 0], ["O", "6i", 0.1564, 0.8436, 0.29]], "relaxed_in": "r²SCAN", "starting_structure": "a calculated one, made by putting other elements into a structure from the Materials Project or the Crystallography Open Database and relaxing it with the learned potential PET-OMat"}, "ground_state": {"method": "r²SCAN", "program": "dft", "energy_above_hull_meV_per_atom": 16, "magnetic_order": "none"}, "notes_on_the_results": {"notes": ["By Löwdin's projections, As's p orbital along the axis of Vzz holds 0.66 electrons, and the two across it 0.68 each on average. These counts move charge from anions to cations, so they compare only between sites with like neighbours, and to about 0.03 electron. In our tests an imbalance of under 0.2 electron followed the gradient poorly."]}, "run_times": {"this_property": ["r²SCAN single point with electric field gradients (13 atoms, 240 k-points): 15 s on 4 vCPUs (Intel Xeon).", "r²SCAN single point (13 atoms, 240 k-points): 26 s on 4 vCPUs (Intel Xeon).", "Together these used 2.7 vCPU-minutes."]}}